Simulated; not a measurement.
{"film": "amorphous Ga–Zn oxide (Ga:Zn = 5:1)", "defect": "one added H", "method": "Plane-wave PAW DFT in VASP 6.6.1, with the potentials In_d, Ga_d_GW, Zn, O and H, at 450 eV, in a periodic amorphous cell of about 72 metal atoms, made self-consistent at the one k-point (¼, ¼, ¼). Each run begins with a rough one in PBEsol, which in a charged cell gives a BRMIX warning, as it starts from neutral atoms. Every run is a single point at a structure that r²SCAN relaxed in our DFT code, in a cell that a learned potential had quenched. A defect's structure is a minimum from a search about one site. It needn't be the lowest there, nor its charge the stable one. The cell has one defect for about 100 O, and a uniform background cancels any charge. Its O are matched to the perfect film's by the least movement, which also names any vacant site, and a distance from the defect is from the nearest of that site and its H. r²SCAN and LAK are meta-GGAs, and HSE06 is a screened hybrid. A hyperfine coupling, as ESR or ENDOR sees it, is between the cell's one unpaired electron and a nucleus, with the atoms at rest, scalar relativity and no spin–orbit coupling. It has an isotropic (Fermi contact) part and a dipolar one, and its principal values include both. The core's polarisation is included for O, and left out for the metals. The nuclear g-factors are 5.586 for ¹H, −0.758 for ¹⁷O, 1.231 for ¹¹⁵In, 1.344 for ⁶⁹Ga and 0.350 for ⁶⁷Zn, from PySCF's table. An atom's spin is that within its own sphere, so the atoms' spins add up to less than one, and H's small sphere holds only about 37% of a neutral H atom's. The spread is the share of the atoms over which the spin lies, by the participation ratio of their spins' sizes. The pattern's standard deviation is that in field of all the ESR lines together, resolved splittings included, from the couplings of all the cell's In, Ga and H, taken as those isotopes, over all directions, at a g of 2 and in a much greater field. It isn't one line's width, and where one nucleus gives most of it, ESR may see separate lines. In, Ga and Zn count as bonded to O within 2.65, 2.35 and 2.5 Å, and to H within 2.45, 2.2 and 2.25, and H to O within 1.3.", "film's_making": "The film is modelled by 8 cubic, periodic and stoichiometric cells of 174 atoms, with no surface and no hydrogen of their own. A learned potential cooled each from a melt, at 10 K/ps from 1,900 to 700 K, at no pressure. r²SCAN relaxed the cells to zero pressure, though a cube keeps a shear stress of about 1 GPa, and aged them: it put a vacancy (neutral, and +2) or a proton at each O, or a hydride beside each metal atom, relaxed, undid that and relaxed again, and kept any form that was over 0.04 eV lower with no O–O or metal–metal bond. A wider search can still find lower ones. A sputtered or ALD film isn't made so, and its structure may differ.", "known_errors": "Such a form is almost never the stable one, and many sites have none. Of about 2,100, 99% lay over the mean of the two neighbouring charges in HSE06, and a neutral H atom by 1.7 to 3.2 eV. In eight small radicals in r²SCAN, each element's largest principal values were on average within 3% of those of PySCF with all electrons. In another, whose spin lies in a p orbital of O, r²SCAN's isotropic part there was 50% too large, and HSE06's 4%. At a Zn with spin in its d shell, the core's term that is left out can exceed the isotropic coupling. In six defects' cells in r²SCAN, four k-points moved the largest isotropic coupling by at most 3%, though in three the gap closed, so a larger cell, which wasn't tried, might not hold the electron so. LAK's and HSE06's values are at r²SCAN's structure, and would differ at their own. No second code has repeated a film.", "lab_check": "Against the largest principal values at ten nuclei, of interstitial Zn in ZnSe, H in CaF₂, muonium in MgO and the radicals ZnH, GaO and InO, HSE06's median miss was 5%, with eight within 30%, which passes our bars of 15% and three quarters. r²SCAN's was 5%, and LAK's 6%. But the only Ga and In among them, in GaO and InO, were 46 and 68% too small in HSE06, 30 and 44% in r²SCAN, and 10 and 12% in LAK. We found no measured coupling of a vacancy, or in a film.", "series": "Hyperfine couplings: added H atoms in amorphous Ga–Zn oxide (Ga:Zn = 5:1)", "cell": {"name": "cell 1, site 136", "atoms_with_no_defect": "Ga60 Zn12 O102", "side_Å": 12.77, "film's_density_g/cm³": 5.2}, "charge": "0", "hydrogen_is": "H on metal", "electrons": "one fewer than O²⁻, OH⁻, H⁻ and H₂ need, as with a neutral H atom or a hole on O", "spin's_spread": {"r²SCAN": 0.024, "LAK": 0.024, "HSE06": 0.023}, "atom_with_the_most_spin_in_its_sphere": {"r²SCAN": "H 174", "LAK": "H 174", "HSE06": "H 174"}, "nuclei,_which_are_any_H_and_the_atoms_with_the_most_spin_or_contact_density": [{"nucleus": "¹H of atom 174", "neighbours_(and_how_many_O_each_metal_has)": "Ga at 2.04 Å (4 O), Ga at 2.14 Å (4 O); nearest O at 2.00 and 2.09 Å", "spin_in_s,_p_and_d": {"r²SCAN": "0.288 0.001 0.000", "LAK": "0.291 0.001 0.000", "HSE06": "0.294 0.001 0.000"}, "isotropic_coupling_MHz": {"HSE06": 1126}, "principal_values_MHz": {"HSE06": [1118, 1125, 1133]}}, {"nucleus": "¹⁷O of atom 120", "neighbours_(and_how_many_O_each_metal_has)": "Ga at 1.87 Å (4 O), Ga at 1.91 Å (4 O), Ga at 2.07 Å (5 O); H at 2.00 Å", "from_the_defect_Å": 2.0, "in_the_perfect_film": "Ga at 1.84 Å (4 O), Ga at 1.88 Å (4 O), Ga at 2.03 Å (5 O)", "moved_from_there_Å": 0.19, "spin_in_s,_p_and_d": {"r²SCAN": "0.007 0.143 0.000", "LAK": "0.008 0.156 0.000", "HSE06": "0.008 0.139 0.000"}, "principal_values_MHz": {"HSE06": [-27, -28, -111]}}, {"nucleus": "¹⁷O of atom 78", "neighbours_(and_how_many_O_each_metal_has)": "Ga at 1.81 Å (4 O), Ga at 1.84 Å (4 O), Ga at 2.12 Å (5 O); H at 2.09 Å", "from_the_defect_Å": 2.09, "in_the_perfect_film": "Ga at 1.78 Å (4 O), Ga at 1.83 Å (4 O), Ga at 2.11 Å (5 O)", "moved_from_there_Å": 0.15, "spin_in_s,_p_and_d": {"r²SCAN": "0.006 0.128 0.000", "LAK": "0.007 0.140 0.000", "HSE06": "0.006 0.122 0.000"}, "isotropic_coupling_MHz": {"HSE06": -46}, "principal_values_MHz": {"HSE06": [-21, -21, -95]}}, {"nucleus": "⁶⁹Ga of atom 8", "neighbours": "O at 1.81, 1.87, 1.91 and 1.94 Å; nearest metal Ga at 3.11 Å", "from_the_defect_Å": 2.3, "in_the_perfect_film": "O at 1.81, 1.86, 1.88 and 1.94 Å; nearest metal Ga at 3.14 Å", "moved_from_there_Å": 0.02, "spin_in_s,_p_and_d": {"r²SCAN": "-0.004 -0.006 0.001", "LAK": "-0.004 -0.006 0.000", "HSE06": "-0.004 -0.006 0.001"}, "isotropic_coupling_MHz": {"HSE06": -71.7}, "principal_values_MHz": {"HSE06": [-69.2, -71.3, -74.6]}}, {"nucleus": "⁶⁹Ga of atom 52", "neighbours": "O at 1.83, 1.84, 1.86 and 1.87 Å; H at 2.14 Å; nearest metal Ga at 3.20 Å", "from_the_defect_Å": 2.14, "in_the_perfect_film": "O at 1.82, 1.84, 1.84 and 1.86 Å; nearest metal Ga at 3.19 Å", "moved_from_there_Å": 0.02, "spin_in_s,_p_and_d": {"r²SCAN": "-0.005 -0.007 0.003", "LAK": "-0.005 -0.007 0.003", "HSE06": "-0.005 -0.006 0.004"}, "isotropic_coupling_MHz": {"HSE06": -88.9}, "principal_values_MHz": {"HSE06": [-85.3, -89.6, -91.7]}}, {"nucleus": "⁶⁹Ga of atom 45", "neighbours": "O at 1.82, 1.84, 1.86 and 1.89 Å; nearest metal Ga at 2.84 Å", "from_the_defect_Å": 2.54, "in_the_perfect_film": "O at 1.82, 1.83, 1.86 and 1.89 Å; nearest metal Ga at 2.82 Å", "moved_from_there_Å": 0.02, "spin_in_s,_p_and_d": {"r²SCAN": "-0.002 -0.004 -0.001", "LAK": "-0.002 -0.004 -0.001", "HSE06": "-0.002 -0.004 -0.001"}, "isotropic_coupling_MHz": {"HSE06": -35.5}, "principal_values_MHz": {"HSE06": [-34.6, -34.6, -37.3]}}, {"nucleus": "⁶⁹Ga of atom 34", "neighbours": "O at 1.81, 1.84, 1.85 and 1.91 Å; H at 2.04 Å; nearest metal Zn at 3.04 Å", "from_the_defect_Å": 2.04, "in_the_perfect_film": "O at 1.78, 1.83, 1.84 and 1.90 Å; nearest metal Ga at 3.04 Å", "moved_from_there_Å": 0.03, "spin_in_s,_p_and_d": {"r²SCAN": "-0.007 -0.006 0.010", "LAK": "-0.007 -0.007 0.010", "HSE06": "-0.007 -0.005 0.011"}, "isotropic_coupling_MHz": {"HSE06": -131}, "principal_values_MHz": {"HSE06": [-121, -134, -137]}}], "ESR_pattern's_standard_deviation_mT": {"whole": {"r²SCAN": 21.2, "LAK": 21.3, "HSE06": 21.3}, "without_the_nucleus_that_adds_most": {"r²SCAN": 7.1, "LAK": 7.1, "HSE06": 7.2}}, "run_times": ["r²SCAN single point with spin, and hyperfine couplings, in VASP (175 atoms): 2,667 s on 16 vCPUs (AMD EPYC).", "LAK single point with spin, and hyperfine couplings, in VASP (175 atoms): 2,619 s on 16 vCPUs (AMD EPYC).", "HSE06 single point with spin, and hyperfine couplings, in VASP (175 atoms): 4,427 s on 32 vCPUs (AMD EPYC)."]}